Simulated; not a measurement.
{"material": "amorphous SiO₂/largely crystalline HfO₂ with an oxide layer of 75% La and 25% Zr", "family": "dipole layers between amorphous silica and largely crystalline hafnia", "design": {"dopant": "La", "codopant": "Zr", "share": 25}, "added_cations_1e14_per_cm2": {"La": 5.44, "Zr": 1.81}, "method": "Learned potentials made this structure. NEP89 quenched the two films, and PET-MAD relaxed them, and then, with every mass set to 25 u, melted the middle of the stack at 5000 K, held it at 3200 K for 4.5 ps, cooled it to 1400 K in 9 ps and then to 100 K, and relaxed it. r²SCAN at 500 eV (PAW, Γ point, dipole correction) then relaxed it for up to 12 steps, towards 0.12 eV/Å. Atoms tagged 0 stayed where the potentials put them, and those tagged 2 moved as one body. The undoped stacks' and crystalline oxides' values were calculated beforehand in the DFT code, with the same PAW files. A threshold shift is the vacuum step of a blank, which is the same stack with a layer of HfO₂, less this stack's.", "check_against_measurements": "This method missed its check: for six elements, differences between mean shifts were 0.32 V off, where 0.25 was allowed and predicting no change gives 0.44. That supports a large change's direction, and not its size. The other quantities are unchecked. No measured shift was compared for Zr.", "limits": "There is no silicon channel, gate metal or fixed charge, and the layer was put at the interface by hand. The potentials have no explicit long-range electrostatics. PET-MAD's energies favour large dipoles more than r²SCAN's do, so it probably exaggerates differences between layers. The slab's free faces can set its gap. The melt's height is fixed by an assumed volume for each oxide, which the added thickness mostly repeats.", "note": "This is one small glass. Its step scatters from glass to glass by 0.6 to 1.2 V, depending on the layer, so only the mean of many is a prediction. A state's shares are as the DFT code divides it among the atoms, and another division would give other shares.", "zero_of_the_shifts": "The blank only adds HfO₂ to HfO₂, which should shift nothing, yet its vacuum step lies 0.26 ± 0.05 V from that of the stack with no layer, for an unknown cause. So the zero of these shifts is unsure by about that much, and those from the blank were mostly more negative than the measured ones.", "threshold_shift_of_all_cells_V": {"mean": -0.582, "standard_error": 0.071, "cells": 128, "mean_from_the_stack_with_no_layer": -0.317}, "r2SCAN": {"vacuum_step_hafnia_less_silica_eV": -1.031, "slab_gap_eV": 4.11, "highest_filled_state_shares": {"Si": 0.0, "O": 0.95, "Hf": 0.05, "La": 0.0, "Zr": 0.0}, "lowest_empty_state_shares": {"Si": 0.04, "O": 0.4, "Hf": 0.04, "La": 0.32, "Zr": 0.2}, "threshold_shift_V": -0.886, "largest_force_left_eV_per_angstrom": 0.172, "dopants": {"La": {"effective_coordination_number": 4.63, "oxygen_bond_angstrom": 2.412, "share_of_its_oxygens_on_Si": 0.41, "share_of_its_oxygens_on_Hf": 0.59}, "Zr": {"effective_coordination_number": 4.7, "oxygen_bond_angstrom": 2.044, "share_of_its_oxygens_on_Si": 0.8, "share_of_its_oxygens_on_Hf": 0.1}}, "Si_O_Si_bridges": 40, "oxygens_on_one_Si": 16, "O_O_bonds": 0}, "structure_from_the_learned_potentials": {"cell_angstrom": [10.5, 10.5, 29.0], "elements": "Si Si O O Si O Si O O O O O Si O O O Si O O O O Si O O Si O O O O O Si O O O O O O Si O O Si O O O Si O O O O O O Si O Si O O O Si O Si Si O Si Si Si Si Si O Si O Si O O O O Hf O Hf O O Hf O O Hf Hf Hf O Hf Hf O Hf O O O O O O O O Hf Hf O O O Hf Hf O Hf O O O O O Hf O O Hf Hf O O O Hf O O O O O Hf O O O Hf Hf O O O O Hf Hf Hf O O O O La La O O Zr La O O O O La O O Zr La O O O La O O", "tags": "111011001010100101001111001110011000111011100111001000000111101000000110222122221111121121111222212122212212221121122211112111211122212211212121111111111111111111111", "positions_angstrom": [[7.474, 4.343, 14.385], [0.969, 6.469, 12.099], [9.66, 8.175, 9.453], [8.092, 8.083, 7.547], [0.049, 2.107, 8.657], [8.319, 1.988, 17.572], [3.524, 4.917, 7.573], [3.116, 3.634, 6.628], [1.564, 9.343, 9.478], [4.098, 6.416, 5.081], [4.193, 3.051, 11.235], [0.769, 2.7, 5.652], [10.238, 9.431, 12.469], [2.774, 8.664, 6.051], [2.64, 6.227, 7.214], [10.322, 2.887, 12.674], [5.498, 5.743, 5.713], [0.03, 2.748, 10.136], [1.29, 6.825, 5.125], [4.812, 10.078, 5.645], [3.975, 8.598, 10.301], [4.754, 3.527, 9.76], [0.662, 10.34, 13.377], [5.09, 2.202, 8.9], [6.309, 0.128, 5.839], [5.06, 5.32, 7.22], [8.845, 8.236, 15.273], [4.662, 6.633, 12.196], [3.583, 4.459, 9.126], [6.863, 2.955, 7.282], [2.055, 2.389, 6.608], [7.497, 1.544, 9.629], [3.262, 0.607, 10.579], [10.346, 6.828, 7.466], [1.585, 2.335, 8.166], [8.13, 5.674, 8.56], [3.103, 1.634, 13.082], [10.082, 3.765, 11.328], [5.512, 0.931, 12.116], [6.619, 6.899, 5.657], [10.474, 9.617, 9.521], [10.183, 0.484, 8.634], [7.395, 6.449, 10.96], [3.594, 10.123, 8.08], [2.75, 7.057, 5.82], [0.234, 5.271, 11.265], [6.123, 4.387, 9.954], [8.676, 9.638, 12.926], [6.418, 1.572, 5.08], [9.166, 7.465, 5.225], [7.544, 0.135, 14.967], [3.431, 10.082, 6.474], [10.021, 4.987, 5.715], [7.791, 7.989, 5.94], [2.642, 0.963, 6.11], [6.151, 4.342, 5.106], [6.517, 0.387, 7.424], [3.617, 7.815, 11.702], [10.097, 10.13, 11.016], [3.125, 9.806, 9.596], [4.045, 1.453, 11.727], [9.66, 3.036, 7.635], [7.556, 5.126, 10.049], [9.029, 7.041, 8.386], [10.364, 6.546, 5.855], [6.956, 3.012, 5.649], [6.589, 1.735, 8.31], [8.534, 3.008, 5.253], [9.867, 3.431, 6.06], [0.049, 7.805, 12.518], [7.942, 9.215, 14.348], [7.341, 9.453, 5.387], [5.881, 7.385, 23.914], [8.273, 9.134, 21.907], [3.073, 0.384, 23.862], [2.793, 2.332, 19.78], [5.552, 2.135, 22.103], [9.69, 0.381, 22.392], [5.88, 0.385, 23.914], [3.024, 9.136, 21.905], [8.941, 4.195, 17.768], [5.968, 5.046, 14.082], [9.413, 6.184, 17.484], [7.922, 1.916, 19.796], [2.071, 4.122, 17.036], [7.025, 9.134, 23.492], [6.947, 5.006, 18.166], [5.459, 10.356, 18.639], [4.439, 7.385, 22.387], [3.372, 2.778, 17.868], [8.26, 9.171, 19.782], [9.013, 3.605, 19.71], [9.382, 0.438, 20.063], [5.552, 5.634, 22.102], [3.023, 2.136, 21.905], [0.631, 0.381, 23.918], [3.023, 5.638, 21.905], [1.942, 3.376, 15.046], [8.321, 3.886, 23.866], [5.309, 3.867, 18.195], [1.777, 5.632, 23.492], [5.88, 3.886, 23.916], [0.302, 9.133, 22.104], [1.391, 8.881, 18.212], [7.026, 5.634, 23.492], [1.776, 2.132, 23.492], [8.276, 5.449, 13.48], [7.026, 2.134, 23.493], [0.631, 3.883, 23.92], [3.072, 3.884, 23.86], [1.579, 7.235, 20.092], [9.372, 7.506, 20.267], [8.273, 2.136, 21.908], [2.924, 5.708, 19.89], [3.17, 5.462, 15.781], [3.073, 7.385, 23.863], [9.689, 7.382, 22.392], [4.44, 3.886, 22.388], [1.502, 6.13, 17.574], [6.067, 2.177, 18.96], [2.179, 8.127, 15.604], [0.111, 7.384, 18.688], [0.301, 5.632, 22.106], [7.366, 2.741, 14.057], [4.11, 0.316, 20.147], [1.692, 0.706, 19.427], [0.3, 2.133, 22.107], [3.379, 7.199, 16.934], [4.265, 3.91, 20.242], [5.008, 7.726, 16.004], [0.633, 7.382, 23.917], [1.778, 9.131, 23.491], [9.689, 3.882, 22.393], [1.753, 4.034, 19.465], [8.322, 7.385, 23.867], [8.322, 0.383, 23.865], [6.871, 0.136, 20.084], [2.747, 9.076, 19.778], [4.44, 0.386, 22.389], [6.93, 1.786, 16.066], [5.551, 9.135, 22.102], [6.684, 8.659, 18.564], [8.273, 5.637, 21.907], [4.067, 7.455, 20.303], [7.695, 1.433, 11.872], [3.568, 4.618, 13.811], [6.704, 8.296, 13.801], [5.621, 3.242, 16.319], [6.638, 6.583, 12.798], [0.288, 6.852, 15.287], [8.486, 4.031, 10.901], [9.363, 8.968, 18.089], [4.053, 5.597, 18.188], [8.117, 4.411, 15.859], [0.297, 0.393, 17.692], [0.218, 3.462, 17.153], [1.706, 0.7, 15.648], [1.31, 1.733, 14.028], [7.099, 7.088, 16.947], [5.572, 0.462, 16.733], [3.934, 9.014, 18.134], [1.435, 5.847, 13.51], [3.724, 9.737, 14.924], [2.248, 6.996, 11.293], [3.458, 8.867, 12.902]]}, "structure_after_r2SCAN": {"cell_angstrom": [10.5, 10.5, 29.0], "elements": "Si Si O O Si O Si O O O O O Si O O O Si O O O O Si O O Si O O O O O Si O O O O O O Si O O Si O O O Si O O O O O O Si O Si O O O Si O Si Si O Si Si Si Si Si O Si O Si O O O O Hf O Hf O O Hf O O Hf Hf Hf O Hf Hf O Hf O O O O O O O O Hf Hf O O O Hf Hf O Hf O O O O O Hf O O Hf Hf O O O Hf O O O O O Hf O O O Hf Hf O O O O Hf Hf Hf O O O O La La O O Zr La O O O O La O O Zr La O O O La O O", "tags": "111011001010100101001111001110011000111011100111001000000111101000000110222122221111121121111222212122212212221121122211112111211122212211212121111111111111111111111", "positions_angstrom": [[7.082, 4.32, 14.165], [0.866, 6.405, 11.844], [9.628, 8.163, 9.45], [8.092, 8.083, 7.547], [0.04, 2.074, 8.624], [7.646, 1.89, 17.321], [3.524, 4.917, 7.573], [3.116, 3.634, 6.628], [1.512, 9.282, 9.345], [4.098, 6.416, 5.081], [4.108, 2.997, 11.218], [0.769, 2.7, 5.652], [10.214, 9.382, 12.334], [2.774, 8.664, 6.051], [2.64, 6.227, 7.214], [9.991, 2.903, 12.59], [5.498, 5.743, 5.713], [-0.033, 2.678, 10.115], [1.29, 6.825, 5.125], [4.812, 10.078, 5.645], [3.92, 8.614, 10.227], [4.692, 3.506, 9.767], [0.776, 10.193, 13.192], [5.094, 2.191, 8.913], [6.309, 0.128, 5.839], [5.06, 5.32, 7.22], [8.999, 8.524, 15.126], [4.608, 6.64, 12.002], [3.528, 4.432, 9.112], [6.863, 2.955, 7.282], [2.055, 2.389, 6.608], [7.519, 1.527, 9.589], [3.055, 0.608, 10.523], [10.346, 6.828, 7.466], [1.585, 2.335, 8.166], [8.13, 5.674, 8.56], [2.843, 1.614, 13.019], [9.899, 3.746, 11.192], [5.256, 0.766, 12.075], [6.619, 6.899, 5.657], [10.439, 9.61, 9.436], [10.167, 0.463, 8.523], [7.349, 6.461, 10.955], [3.594, 10.123, 8.08], [2.75, 7.057, 5.82], [0.057, 5.24, 11.024], [6.011, 4.443, 9.932], [8.637, 9.684, 12.786], [6.418, 1.572, 5.08], [9.166, 7.465, 5.225], [7.477, 0.325, 14.776], [3.431, 10.082, 6.474], [10.021, 4.987, 5.715], [7.791, 7.989, 5.94], [2.642, 0.963, 6.11], [6.151, 4.342, 5.106], [6.517, 0.387, 7.424], [3.488, 7.742, 11.543], [10.094, 10.152, 10.915], [3.039, 9.801, 9.551], [3.833, 1.41, 11.71], [9.66, 3.036, 7.635], [7.459, 5.152, 10.009], [9.029, 7.041, 8.386], [10.364, 6.546, 5.855], [6.956, 3.012, 5.649], [6.589, 1.735, 8.31], [8.534, 3.008, 5.253], [9.867, 3.431, 6.06], [-0.066, 7.734, 12.305], [7.955, 9.363, 14.259], [7.341, 9.453, 5.387], [4.933, 7.365, 23.494], [7.325, 9.114, 21.486], [2.125, 0.364, 23.441], [1.998, 2.248, 19.381], [4.604, 2.114, 21.683], [8.742, 0.36, 21.972], [4.932, 0.365, 23.494], [2.076, 9.115, 21.484], [8.258, 4.185, 17.501], [5.743, 5.309, 14.09], [8.702, 6.123, 17.05], [7.112, 1.867, 19.412], [1.41, 4.098, 16.799], [6.076, 9.114, 23.071], [6.25, 4.969, 17.675], [4.614, 10.436, 18.2], [3.491, 7.364, 21.967], [2.692, 2.663, 17.511], [7.284, 9.126, 19.415], [8.253, 3.571, 19.427], [8.482, 0.35, 19.696], [4.604, 5.614, 21.682], [2.075, 2.115, 21.485], [-0.317, 0.361, 23.497], [2.075, 5.617, 21.485], [1.663, 3.274, 14.842], [7.373, 3.865, 23.446], [4.562, 3.867, 17.799], [0.828, 5.611, 23.072], [4.932, 3.865, 23.496], [-0.647, 9.113, 21.684], [0.423, 8.903, 17.863], [6.078, 5.613, 23.072], [0.828, 2.112, 23.072], [8.085, 5.44, 13.526], [6.077, 2.113, 23.072], [-0.317, 3.862, 23.5], [2.124, 3.864, 23.44], [0.618, 7.315, 19.833], [8.406, 7.451, 19.858], [7.325, 2.115, 21.488], [1.939, 5.749, 19.465], [2.314, 5.54, 15.57], [2.125, 7.364, 23.443], [8.74, 7.362, 21.972], [3.492, 3.865, 21.968], [0.839, 6.163, 17.513], [5.303, 2.156, 18.477], [1.602, 8.102, 15.424], [-0.763, 7.386, 18.347], [-0.647, 5.612, 21.685], [6.68, 2.864, 13.547], [3.243, 0.356, 19.744], [0.808, 0.671, 19.029], [-0.648, 2.112, 21.687], [2.807, 7.232, 16.772], [3.419, 3.852, 19.857], [4.385, 7.61, 15.746], [-0.316, 7.362, 23.497], [0.829, 9.111, 23.071], [8.741, 3.862, 21.973], [0.939, 3.935, 19.006], [7.374, 7.364, 23.447], [7.374, 0.363, 23.445], [5.967, 0.157, 19.695], [1.787, 9.184, 19.351], [3.492, 0.366, 21.969], [6.341, 1.862, 15.702], [4.603, 9.115, 21.681], [5.692, 8.656, 18.21], [7.325, 5.616, 21.487], [3.115, 7.459, 19.71], [7.423, 1.364, 11.818], [3.408, 4.495, 13.898], [6.717, 8.32, 13.932], [4.83, 3.261, 15.85], [6.488, 6.712, 12.732], [-0.053, 6.623, 14.955], [8.327, 3.993, 10.802], [8.309, 8.852, 17.701], [3.256, 5.46, 17.854], [7.51, 3.8, 15.618], [-0.704, 0.334, 17.241], [-0.486, 3.656, 16.652], [0.727, 0.85, 15.479], [0.881, 1.8, 13.796], [6.523, 7.249, 16.579], [5.017, 0.436, 16.261], [3.014, 9.221, 17.654], [1.299, 5.709, 13.211], [2.966, 9.768, 14.7], [2.15, 6.924, 11.037], [3.222, 8.707, 12.782]]}, "run_times": ["melt and quench of 2 cells with the learned potential PET-MAD, 64 runs (165 atoms): 2,070 to 5,464 s each on 4 vCPUs (AMD EPYC, Intel Xeon).", "r²SCAN relaxation, 128 runs (165 atoms): 116 to 907 s each on 16 vCPUs (AMD EPYC, Intel Xeon).", "HSE06 single point, 4 runs (165 atoms): 551 to 879 s each on 16 vCPUs (AMD EPYC, Intel Xeon)."]}